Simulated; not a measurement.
{"formula": "BaMg2F8", "space_group": "C2/m", "property": "effective masses", "method": {"name": "r²SCAN without spin–orbit coupling or phonons, as the bare bands' conductivity masses, averaged over each edge's carriers at 300 K", "program": "The DFT code and BoltzTraP2 26.3.1"}, "notes": ["A carrier's mass is the harmonic mean over directions.", "The distance to the next band is the least at one k-point, among the states within 0.1 eV of the edge.", "Values are capped at 50 mₑ. A heavier mass is only rough, and the interpolation's noise can make it far too light.", "Coordinates of k are in the reciprocal axes of the conventional cell.", "The remaining notes are on the crystal's structure and ground state.", "The gap of a halide in r²SCAN is typically 25 to 35% too narrow, by our tests."], "caution": "Some of these results are doubtful; see the notes after them.", "values": {"electron_mass_mₑ": 11, "electron_masses_by_direction_mₑ": {"along c": 3.6, "along b": "over 50", "normal to the bc plane": "over 50"}, "electron_density_of_states_mass_mₑ": 17, "effective_density_of_conduction_states_at_300_K_per_cm3": 1.8e+21, "conduction_bottom_at": "zone-boundary point k = (0, 0, 0.5)", "distance_to_the_next_conduction_band_eV": "over 5", "hole_mass_mₑ": 5.0, "hole_masses_by_direction_mₑ": {"at 8° from the normal to the bc plane": 2.0, "at 8° from c": 8.9, "along b": "over 50"}, "hole_density_of_states_mass_mₑ": 7.8, "effective_density_of_valence_states_at_300_K_per_cm3": 5.5e+20, "valence_top_at": "zone-boundary point k = (0, 1, 0)", "distance_to_the_next_valence_band_eV": 0.25}, "structure": {"cell": {"a": 6.175, "b": 11.079, "c": 3.921, "beta": 91.35}, "sites": [["Ba", "2a", 0, 0, 0], ["Mg", "4h", 0, 0.2711, 0.5], ["F", "4g", 0, 0.2539, 0], ["F", "4i", 0.4434, 0, 0.1557], ["F", "8j", 0.2215, 0.1318, 0.5126]], "relaxed_in": "r²SCAN", "starting_structure": "a calculated one from the Alexandria database"}, "ground_state": {"method": "r²SCAN", "program": "dft", "energy_above_hull_meV_per_atom": 68, "magnetic_order": "none"}, "notes_on_the_results": {"notes": ["Electrons, whose edge lies at the zone-boundary point k = (0, 0, 0.5): 3.60 mₑ along c, 240 along b and 530 normal to the bc plane, with a harmonic mean of 10.6. Their density-of-states mass, with all bands and valleys, is 17.2 mₑ. At the edge's own wavevector, the next band lies 7.66 eV higher. Among the states within 0.1 eV of the edge, that vertical distance falls to about 7.18 eV.", "Holes, whose edge lies at the zone-boundary point k = (0, 1, 0): 2.05 mₑ at 8° from the normal to the bc plane, 8.93 at 8° from c and 180 along b, with a harmonic mean of 4.95. Their density-of-states mass, with all bands and valleys, is 7.84 mₑ. At the edge's own wavevector, the next band lies 0.46 eV lower. Among the states within 0.1 eV of the edge, that vertical distance falls to about 0.25 eV.", "HSE06 puts the conduction bottom at zone-boundary point k = (0.5, 0.5, −0.5), so the electrons' masses may differ from these.", "The gap of these bands, 2.02 eV, is well under HSE06's with spin–orbit coupling, 3.95, so their edges may be other states than the real ones, or have other shapes."], "on_the_method": {"known_error": "We have no test on bands as narrow as its electrons' and holes', whose masses depend strongly on the functional, and whose real carriers often hop as small polarons."}}, "run_times": {"this_property": ["r²SCAN single point with band energies (11 atoms, 60 k-points, bands at 124 k-points): 19 s on 4 vCPUs (AMD EPYC).", "r²SCAN single point with band energies, 3 runs (11 atoms, 60 k-points): from 13 s to 16 s (both of those: bands at 320 k-points) on 16 vCPUs (AMD EPYC), summing to 45 s.", "BoltzTraP2, band interpolation and Boltzmann transport (11 atoms, 5 bands, 389 irreducible k-points): 7 s on 4 vCPUs (AMD EPYC).", "Together these used 14 vCPU-minutes."]}}